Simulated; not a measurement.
{"material": "amorphous Ta₀.₈Mg₀.₂O₂.₂ on SiGe₃", "family": "amorphous insulators on silicon, germanium and other cubic channels", "design": {"channel": "SiGe3", "host": "Ta", "guest": "Mg", "share": 0.2, "nitrogen": 0}, "what": "one periodic stack of amorphous Ta₀.₈Mg₀.₂O₂.₂ and SiGe₃(001), with two interfaces", "formula": "Mg8Ta32Ge64O104Si24", "method": "A stack is periodic, with two abrupt interfaces on SiGe₃(001), and has no native oxide, interlayer, hydrogen or fixed charge. The insulator has just enough extra anions to take the electrons of the faces' cut bonds. The channel is an unstrained, ordered cell of eight atoms, and not a random alloy. The insulator was melted and quenched between the faces by the learned potential PET-MAD, with every mass set to 25 u, under restraints that keep the channel whole, its back bonds free of anions, the anions apart and the film unpolarised. Then r²SCAN relaxed it for up to about eight steps at one k-point, with the channel's inner planes held, and lined up the two sides by the potentials at their atoms. The insulator's edges are medians over 6 cells of the glass alone, which PET-MAD quenched and r²SCAN relaxed. They are from PBE0 with 1/ε∞ of exact exchange, in one snapshot of PET-MAD's zero-point and 300 K vibrations. The channel's edges are HSE06's at r²SCAN's lattice, with the valence edge raised as spin–orbit coupling raises r²SCAN's. The code is our DFT code, but for the channel's lattice and spin–orbit shift and the glass's ε∞, which are VASP's.", "check_against_measurements": {"summary": "This method failed its check, against internal photoemission from one group on 12 channels and photoemission from seven groups on silicon. Between channels, a change in the insulator's conduction edge over the channel's valence edge was 0.68 eV off (root mean square), where 0.5 was allowed and predicting no change gives 0.70. A change of insulator was 0.69 eV off for electrons, against 0.64, and 0.87 for holes, against 0.92. Without silica, both were about twice as far off as predicting no change. Against internal photoemission, the conduction edges of insulators other than silica lay 0.5 eV too low on silicon, on average, and 0.5 eV too high on germanium. Barriers for holes were 0.7 eV too high on average, and Al₂O₃'s and HfO₂'s on silicon 0.9 to 2.3 eV too high. Nine of the alloy channels weren't compared, SiGe among them. The channel's gap, which the barrier for electrons subtracts, is unchecked, as are the density, the permittivity and the bonds.", "properties": {}}, "caveats": ["The potential feels no long-range field, and it sets where the ions near the interface end up, and so the interface's dipole. Melting eight pairs again in r²SCAN moved their mean barriers by up to 0.7 eV, and the standard errors leave that out.", "A stack has a gap if r²SCAN gives it over 0.3 eV at its one k-point. The others are averaged in, and the mean is unsound if they are the majority.", "By our own rule, a cell is partly crystallised if its cations' strongest Bragg peak is over half a perfect crystal's. Glassy ones have 0.15 to 0.4 of it, and some lie between.", "The hybrid's gaps of these glasses can miss those of real films by about 2 eV either way. Silica's is 9.9 eV against a measured 8.9 (Afanas'ev and Stesmans, 2000)."], "this_stack": {"electron_barrier_ev": 0.832, "hole_barrier_ev": 4.262, "r2scan_gap_at_one_k_point_ev": 0.938}, "mean_of_all_stacks": {"electron_barrier_ev": 1.416, "hole_barrier_ev": 3.678, "percent_with_a_gap": 90.0}, "partly_crystallised": false, "strongest_bragg_peak_of_the_cations": 0.188, "mean_atom_of_the_channel_faces": {"bonds_to_insulator_anions": 2.188, "bonds_to_insulator_cations": 0.188, "bonds_along_the_face": 0.0, "share_with_under_four_bonds": 0.0}, "largest_force_left_ev_angstrom": 0.124, "quench_ps": 13.8, "structure_from_learned_potential": {"lattice_angstrom": [[11.229, 0.0, 0.0], [0.0, 11.229, 0.0], [0.0, 0.0, 33.981]], "sites_fractional": [["Ge", 0.0187, 0.0164, 0.4055], ["Ge", 0.227, 0.2473, 0.4097], ["Ge", 0.0275, 0.5527, 0.4197], ["Ge", 0.2521, 0.7387, 0.4102], ["Ge", 0.527, 0.0331, 0.4091], ["Ge", 0.7383, 0.2423, 0.4109], ["Ge", 0.5182, 0.518, 0.4159], ["Ge", 0.7351, 0.7456, 0.406], ["Ge", 0.3717, 0.1321, 0.3707], ["Ge", 0.3836, 0.6218, 0.3701], ["Ge", 0.8754, 0.1308, 0.3686], ["Ge", 0.879, 0.6243, 0.3706], ["Si", 0.1184, 0.3936, 0.3724], ["Si", 0.1344, 0.874, 0.3697], ["Si", 0.6266, 0.3822, 0.3721], ["Si", 0.627, 0.8877, 0.3682], ["Si", 0.2536, 0.0006, 0.3305], ["Si", 0.2511, 0.4996, 0.3311], ["Si", 0.7533, 0.0034, 0.3294], ["Si", 0.7514, 0.4994, 0.3311], ["Ge", 0.0059, 0.2599, 0.3308], ["Ge", 0.0034, 0.7529, 0.3304], ["Ge", 0.5027, 0.2562, 0.3311], ["Ge", 0.5041, 0.7549, 0.3302], ["Ge", 0.1264, 0.1236, 0.2892], ["Ge", 0.3736, 0.3764, 0.2892], ["Ge", 0.1264, 0.6236, 0.2892], ["Ge", 0.3736, 0.8764, 0.2892], ["Ge", 0.6264, 0.1236, 0.2892], ["Ge", 0.8736, 0.3764, 0.2892], ["Ge", 0.6264, 0.6236, 0.2892], ["Ge", 0.8736, 0.8764, 0.2892], ["Ge", 0.0014, 0.9986, 0.2469], ["Ge", 0.2486, 0.2514, 0.2469], ["Ge", 0.0014, 0.4986, 0.2469], ["Ge", 0.2486, 0.7514, 0.2469], ["Ge", 0.5014, 0.9986, 0.2469], ["Ge", 0.7486, 0.2514, 0.2469], ["Ge", 0.5014, 0.4986, 0.2469], ["Ge", 0.7486, 0.7514, 0.2469], ["Ge", 0.3736, 0.1236, 0.2056], ["Ge", 0.3736, 0.6236, 0.2056], ["Ge", 0.8736, 0.1236, 0.2056], ["Ge", 0.8736, 0.6236, 0.2056], ["Si", 0.1264, 0.3764, 0.2056], ["Si", 0.1264, 0.8764, 0.2056], ["Si", 0.6264, 0.3764, 0.2056], ["Si", 0.6264, 0.8764, 0.2056], ["Si", 0.2486, 0.9986, 0.1652], ["Si", 0.2486, 0.4986, 0.1652], ["Si", 0.7486, 0.9986, 0.1652], ["Si", 0.7486, 0.4986, 0.1652], ["Ge", 0.0014, 0.2514, 0.1652], ["Ge", 0.0014, 0.7514, 0.1652], ["Ge", 0.5014, 0.2514, 0.1652], ["Ge", 0.5014, 0.7514, 0.1652], ["Ge", 0.1264, 0.1236, 0.1239], ["Ge", 0.3736, 0.3764, 0.1239], ["Ge", 0.1264, 0.6236, 0.1239], ["Ge", 0.3736, 0.8764, 0.1239], ["Ge", 0.6264, 0.1236, 0.1239], ["Ge", 0.8736, 0.3764, 0.1239], ["Ge", 0.6264, 0.6236, 0.1239], ["Ge", 0.8736, 0.8764, 0.1239], ["Ge", 0.9998, 0.0009, 0.0806], ["Ge", 0.26, 0.2393, 0.0847], ["Ge", 0.0017, 0.4986, 0.0812], ["Ge", 0.2523, 0.7535, 0.0786], ["Ge", 0.5045, 0.997, 0.0782], ["Ge", 0.7412, 0.2569, 0.0809], ["Ge", 0.5021, 0.5019, 0.0799], ["Ge", 0.7505, 0.7492, 0.0792], ["Ge", 0.3579, 0.107, 0.0382], ["Ge", 0.3712, 0.6188, 0.0353], ["Ge", 0.8537, 0.1171, 0.0406], ["Ge", 0.8617, 0.6067, 0.0375], ["Si", 0.1377, 0.3659, 0.0473], ["Si", 0.1377, 0.8914, 0.0379], ["Si", 0.6349, 0.391, 0.037], ["Si", 0.6326, 0.8749, 0.0334], ["Si", 0.1826, 0.0252, 0.98], ["Si", 0.2603, 0.462, 0.0006], ["Si", 0.7822, 0.9702, 0.9908], ["Si", 0.7231, 0.5141, 0.9778], ["Ge", 0.0081, 0.2367, 0.0105], ["Ge", 0.99, 0.762, 0.0062], ["Ge", 0.4763, 0.2686, 0.0079], ["Ge", 0.5249, 0.7241, 0.993], ["O", 0.4157, 0.976, 0.9235], ["O", 0.8497, 0.4846, 0.8534], ["O", 0.0406, 0.2053, 0.7029], ["O", 0.006, 0.2354, 0.4977], ["O", 0.4498, 0.9984, 0.5359], ["O", 0.4503, 0.3835, 0.6294], ["Ta", 0.7818, 0.5168, 0.5586], ["Mg", 0.4973, 0.7099, 0.5869], ["Ta", 0.9717, 0.3152, 0.738], ["O", 0.0343, 0.3993, 0.8976], ["O", 0.7876, 0.7252, 0.8552], ["O", 0.6196, 0.0092, 0.6385], ["O", 0.3582, 0.0688, 0.6097], ["Ta", 0.9079, 0.3607, 0.4921], ["O", 0.0806, 0.661, 0.7365], ["O", 0.9696, 0.7867, 0.8124], ["O", 0.4925, 0.5271, 0.7721], ["Ta", 0.2024, 0.4483, 0.8094], ["O", 0.9771, 0.3438, 0.972], ["Mg", 0.6747, 0.2555, 0.7239], ["O", 0.3017, 0.4066, 0.7662], ["O", 0.5071, 0.2558, 0.7393], ["Mg", 0.3817, 0.1245, 0.725], ["O", 0.6531, 0.7589, 0.6266], ["O", 0.917, 0.2636, 0.8375], ["Ta", 0.4388, 0.4055, 0.7329], ["O", 0.1562, 0.9026, 0.8087], ["O", 0.7448, 0.2494, 0.8982], ["O", 0.6766, 0.4285, 0.591], ["O", 0.8319, 0.01, 0.8462], ["O", 0.6621, 0.2662, 0.6654], ["O", 0.1251, 0.4083, 0.7027], ["O", 0.9348, 0.0195, 0.7803], ["O", 0.8988, 0.8799, 0.9823], ["O", 0.7773, 0.024, 0.9463], ["O", 0.3346, 0.0771, 0.7788], ["Ta", 0.5802, 0.9125, 0.7474], ["O", 0.6056, 0.8963, 0.8801], ["Mg", 0.1558, 0.1635, 0.4825], ["O", 0.0578, 0.1028, 0.9841], ["O", 0.8859, 0.8571, 0.6084], ["O", 0.8946, 0.3956, 0.5491], ["Ta", 0.0104, 0.7691, 0.6284], ["O", 0.568, 0.1805, 0.5854], ["Ta", 0.386, 0.1489, 0.9162], ["O", 0.6976, 0.9116, 0.7959], ["O", 0.3713, 0.9154, 0.8473], ["O", 0.2662, 0.2732, 0.4573], ["O", 0.861, 0.639, 0.5838], ["O", 0.0683, 0.357, 0.7788], ["Ta", 0.1758, 0.817, 0.5503], ["O", 0.8378, 0.8206, 0.5281], ["O", 0.0718, 0.8215, 0.5092], ["O", 0.4861, 0.8278, 0.7813], ["O", 0.9528, 0.9546, 0.4494], ["O", 0.6239, 0.6672, 0.7988], ["Ta", 0.92, 0.8157, 0.478], ["O", 0.6668, 0.0667, 0.7471], ["O", 0.4773, 0.9648, 0.7052], ["Ta", 0.7796, 0.079, 0.7917], ["Ta", 0.3662, 0.9211, 0.491], ["O", 0.2956, 0.1282, 0.8705], ["Ta", 0.923, 0.6225, 0.8342], ["O", 0.0973, 0.0957, 0.8355], ["O", 0.6358, 0.1334, 0.4268], ["O", 0.2519, 0.0867, 0.6828], ["Mg", 0.1315, 0.7398, 0.7854], ["O", 0.7749, 0.5195, 0.5028], ["O", 0.5473, 0.1448, 0.893], ["Ta", 0.01, 0.4799, 0.9439], ["Ta", 0.5805, 0.3123, 0.9147], ["O", 0.9454, 0.6632, 0.6644], ["Ta", 0.2691, 0.0246, 0.8247], ["Ta", 0.3158, 0.5092, 0.6435], ["Ta", 0.5686, 0.8723, 0.6589], ["O", 0.7055, 0.3959, 0.7963], ["O", 0.9116, 0.4564, 0.7147], ["O", 0.3339, 0.7935, 0.5331], ["Mg", 0.7012, 0.0583, 0.8943], ["O", 0.4493, 0.8609, 0.6181], ["O", 0.8465, 0.5282, 0.9508], ["Ta", 0.1823, 0.2648, 0.6745], ["O", 0.5082, 0.5077, 0.4661], ["Ta", 0.6857, 0.5308, 0.7693], ["Ta", 0.1027, 0.7795, 0.9133], ["Ta", 0.6532, 0.7982, 0.8379], ["Ta", 0.2085, 0.0277, 0.6327], ["O", 0.5238, 0.206, 0.9619], ["Ta", 0.429, 0.8345, 0.8977], ["O", 0.6416, 0.4269, 0.95], ["O", 0.1756, 0.6052, 0.423], ["O", 0.045, 0.6918, 0.9588], ["O", 0.6473, 0.6638, 0.5514], ["O", 0.375, 0.6045, 0.6047], ["O", 0.2618, 0.7664, 0.8984], ["O", 0.0008, 0.4605, 0.4616], ["O", 0.2682, 0.1207, 0.9568], ["O", 0.1061, 0.7095, 0.586], ["O", 0.7948, 0.3009, 0.456], ["O", 0.8398, 0.5937, 0.7825], ["O", 0.0093, 0.1508, 0.9079], ["O", 0.8336, 0.2271, 0.7534], ["O", 0.2163, 0.3731, 0.6321], ["Mg", 0.9634, 0.0124, 0.9378], ["O", 0.0821, 0.5728, 0.8128], ["O", 0.6422, 0.9158, 0.5679], ["O", 0.1219, 0.1622, 0.6271], ["O", 0.4755, 0.752, 0.9435], ["O", 0.2361, 0.0122, 0.4933], ["O", 0.1934, 0.3288, 0.8454], ["O", 0.0225, 0.6588, 0.8831], ["O", 0.6329, 0.6343, 0.4217], ["O", 0.6983, 0.1889, 0.8223], ["O", 0.4962, 0.7197, 0.8547], ["O", 0.3688, 0.3761, 0.9878], ["O", 0.0105, 0.8994, 0.8863], ["Ta", 0.5913, 0.3116, 0.6203], ["O", 0.9776, 0.6913, 0.4496], ["O", 0.4111, 0.318, 0.9078], ["Ta", 0.5071, 0.0213, 0.5865], ["O", 0.2974, 0.7005, 0.7766], ["O", 0.6327, 0.4508, 0.723], ["Ta", 0.0473, 0.5632, 0.6976], ["O", 0.1113, 0.8844, 0.6493], ["O", 0.4797, 0.9771, 0.4549], ["O", 0.6551, 0.6408, 0.9797], ["O", 0.3294, 0.5417, 0.8316], ["O", 0.1174, 0.1266, 0.4242], ["O", 0.3292, 0.2888, 0.6995], ["Ta", 0.4266, 0.6561, 0.8039], ["Mg", 0.6418, 0.6122, 0.4822], ["O", 0.6092, 0.4044, 0.8675], ["O", 0.1713, 0.4942, 0.9637], ["O", 0.3124, 0.8047, 0.4529], ["O", 0.6463, 0.8122, 0.7094], ["Ta", 0.7522, 0.7936, 0.5753], ["O", 0.4017, 0.5182, 0.6914], ["O", 0.17, 0.9554, 0.5779], ["Ta", 0.0513, 0.2423, 0.8674], ["Ta", 0.7557, 0.3361, 0.8497], ["Ta", 0.9901, 0.9485, 0.8296], ["O", 0.7595, 0.787, 0.4566], ["O", 0.174, 0.5994, 0.6591], ["O", 0.1362, 0.9239, 0.9476]]}, "structure_after_r2scan": {"lattice_angstrom": [[11.229, 0.0, 0.0], [0.0, 11.229, 0.0], [0.0, 0.0, 33.981]], "sites_fractional": [["Ge", 0.0206, 0.0138, 0.4059], ["Ge", 0.2354, 0.2398, 0.4125], ["Ge", 0.0272, 0.5338, 0.417], ["Ge", 0.2426, 0.7306, 0.4106], ["Ge", 0.523, 0.0268, 0.4092], ["Ge", 0.7325, 0.2315, 0.4101], ["Ge", 0.5182, 0.5206, 0.4165], ["Ge", 0.726, 0.7448, 0.4063], ["Ge", 0.3719, 0.1288, 0.3711], ["Ge", 0.3806, 0.6207, 0.3709], ["Ge", 0.8735, 0.1245, 0.3693], ["Ge", 0.8753, 0.6229, 0.3729], ["Si", 0.1249, 0.3834, 0.3741], ["Si", 0.1313, 0.8706, 0.37], ["Si", 0.6273, 0.3822, 0.3736], ["Si", 0.6208, 0.8825, 0.3677], ["Si", 0.2524, 0.9982, 0.3304], ["Si", 0.2494, 0.4972, 0.3312], ["Si", 0.7502, 0.9996, 0.3291], ["Si", 0.751, 0.4987, 0.3313], ["Ge", 0.0045, 0.2569, 0.3312], ["Ge", 0.0001, 0.7499, 0.3306], ["Ge", 0.5031, 0.2553, 0.3313], ["Ge", 0.4995, 0.7517, 0.3293], ["Ge", 0.1264, 0.1236, 0.2892], ["Ge", 0.3736, 0.3764, 0.2892], ["Ge", 0.1264, 0.6236, 0.2892], ["Ge", 0.3736, 0.8764, 0.2892], ["Ge", 0.6264, 0.1236, 0.2892], ["Ge", 0.8736, 0.3764, 0.2892], ["Ge", 0.6264, 0.6236, 0.2892], ["Ge", 0.8736, 0.8764, 0.2892], ["Ge", 0.0014, 0.9986, 0.2469], ["Ge", 0.2486, 0.2514, 0.2469], ["Ge", 0.0014, 0.4986, 0.2469], ["Ge", 0.2486, 0.7514, 0.2469], ["Ge", 0.5014, 0.9986, 0.2469], ["Ge", 0.7486, 0.2514, 0.2469], ["Ge", 0.5014, 0.4986, 0.2469], ["Ge", 0.7486, 0.7514, 0.2469], ["Ge", 0.3736, 0.1236, 0.2056], ["Ge", 0.3736, 0.6236, 0.2056], ["Ge", 0.8736, 0.1236, 0.2056], ["Ge", 0.8736, 0.6236, 0.2056], ["Si", 0.1264, 0.3764, 0.2056], ["Si", 0.1264, 0.8764, 0.2056], ["Si", 0.6264, 0.3764, 0.2056], ["Si", 0.6264, 0.8764, 0.2056], ["Si", 0.2486, 0.9986, 0.1652], ["Si", 0.2486, 0.4986, 0.1652], ["Si", 0.7486, 0.9986, 0.1652], ["Si", 0.7486, 0.4986, 0.1652], ["Ge", 0.0014, 0.2514, 0.1652], ["Ge", 0.0014, 0.7514, 0.1652], ["Ge", 0.5014, 0.2514, 0.1652], ["Ge", 0.5014, 0.7514, 0.1652], ["Ge", 0.1264, 0.1236, 0.1239], ["Ge", 0.3736, 0.3764, 0.1239], ["Ge", 0.1264, 0.6236, 0.1239], ["Ge", 0.3736, 0.8764, 0.1239], ["Ge", 0.6264, 0.1236, 0.1239], ["Ge", 0.8736, 0.3764, 0.1239], ["Ge", 0.6264, 0.6236, 0.1239], ["Ge", 0.8736, 0.8764, 0.1239], ["Ge", 0.9974, 0.0005, 0.0813], ["Ge", 0.2595, 0.2392, 0.0856], ["Ge", 0.9983, 0.501, 0.0823], ["Ge", 0.2498, 0.7545, 0.0794], ["Ge", 0.5015, 0.9992, 0.0796], ["Ge", 0.739, 0.2572, 0.0819], ["Ge", 0.4998, 0.5024, 0.0803], ["Ge", 0.7489, 0.7495, 0.0798], ["Ge", 0.3523, 0.102, 0.0393], ["Ge", 0.3624, 0.6168, 0.0365], ["Ge", 0.8466, 0.1142, 0.042], ["Ge", 0.8535, 0.601, 0.0381], ["Si", 0.1307, 0.3636, 0.0503], ["Si", 0.128, 0.8841, 0.0381], ["Si", 0.6271, 0.3848, 0.0374], ["Si", 0.6235, 0.8729, 0.0353], ["Si", 0.1679, 0.0165, 0.9831], ["Si", 0.2501, 0.4585, 0.0043], ["Si", 0.7699, 0.9677, 0.9934], ["Si", 0.706, 0.5054, 0.9817], ["Ge", 0.0019, 0.2325, 0.0145], ["Ge", 0.9766, 0.7574, 0.0083], ["Ge", 0.4662, 0.2646, 0.0107], ["Ge", 0.5147, 0.7222, 0.996], ["O", 0.3965, 0.9739, 0.9275], ["O", 0.8244, 0.4878, 0.853], ["O", 0.0128, 0.1948, 0.6993], ["O", 0.0146, 0.2221, 0.4966], ["O", 0.4602, 0.9508, 0.5412], ["O", 0.4213, 0.3564, 0.628], ["Ta", 0.7633, 0.4765, 0.5564], ["Mg", 0.4546, 0.6782, 0.5696], ["Ta", 0.9471, 0.3092, 0.7346], ["O", 0.022, 0.4002, 0.9011], ["O", 0.7611, 0.7306, 0.8523], ["O", 0.608, 0.9599, 0.6468], ["O", 0.3667, 0.0066, 0.6203], ["Ta", 0.9084, 0.3391, 0.4904], ["O", 0.0717, 0.6455, 0.7365], ["O", 0.9472, 0.7882, 0.8107], ["O", 0.4624, 0.5368, 0.767], ["Ta", 0.1713, 0.4444, 0.8065], ["O", 0.967, 0.3386, 0.9759], ["Mg", 0.6438, 0.2452, 0.7252], ["O", 0.2753, 0.4122, 0.7633], ["O", 0.476, 0.2572, 0.7415], ["Mg", 0.3458, 0.1314, 0.7324], ["O", 0.7067, 0.722, 0.6318], ["O", 0.8973, 0.2693, 0.8427], ["Ta", 0.4135, 0.4076, 0.73], ["O", 0.1345, 0.9013, 0.8143], ["O", 0.722, 0.2474, 0.8983], ["O", 0.6539, 0.3951, 0.5903], ["O", 0.8102, 0.0138, 0.8474], ["O", 0.6327, 0.2524, 0.6669], ["O", 0.0946, 0.3968, 0.6984], ["O", 0.915, 0.022, 0.7816], ["O", 0.8851, 0.8769, 0.9854], ["O", 0.7621, 0.0212, 0.9488], ["O", 0.2963, 0.1001, 0.7868], ["Ta", 0.5538, 0.9102, 0.7491], ["O", 0.5821, 0.8886, 0.8818], ["Mg", 0.1595, 0.1382, 0.4823], ["O", 0.0459, 0.098, 0.9876], ["O", 0.9124, 0.8122, 0.6014], ["O", 0.8795, 0.3609, 0.5479], ["Ta", 0.036, 0.7365, 0.6284], ["O", 0.5545, 0.141, 0.591], ["Ta", 0.3656, 0.1474, 0.9193], ["O", 0.6737, 0.9168, 0.7983], ["O", 0.352, 0.927, 0.8523], ["O", 0.2742, 0.2517, 0.4612], ["O", 0.849, 0.5967, 0.5796], ["O", 0.0426, 0.3474, 0.7759], ["Ta", 0.1744, 0.8082, 0.5475], ["O", 0.8254, 0.7901, 0.5243], ["O", 0.0571, 0.8155, 0.5117], ["O", 0.4863, 0.8181, 0.7903], ["O", 0.9747, 0.9605, 0.4531], ["O", 0.5937, 0.6376, 0.8089], ["Ta", 0.9137, 0.8179, 0.475], ["O", 0.6521, 0.058, 0.7455], ["O", 0.4297, 0.9792, 0.726], ["Ta", 0.7588, 0.0759, 0.7917], ["Ta", 0.3717, 0.9011, 0.4914], ["O", 0.2546, 0.1313, 0.878], ["Ta", 0.8937, 0.6279, 0.8338], ["O", 0.0676, 0.0942, 0.839], ["O", 0.6273, 0.1289, 0.4283], ["O", 0.2278, 0.0775, 0.6864], ["Mg", 0.1076, 0.7404, 0.7854], ["O", 0.7519, 0.4858, 0.502], ["O", 0.5244, 0.1405, 0.8944], ["Ta", 0.9951, 0.4752, 0.9484], ["Ta", 0.5608, 0.3102, 0.9162], ["O", 0.9331, 0.6585, 0.664], ["Ta", 0.2408, 0.0293, 0.8306], ["Ta", 0.2914, 0.4861, 0.6382], ["Ta", 0.5873, 0.8027, 0.6551], ["O", 0.6796, 0.3977, 0.7961], ["O", 0.8847, 0.4552, 0.7151], ["O", 0.3343, 0.7633, 0.5325], ["Mg", 0.6815, 0.0545, 0.8966], ["O", 0.4703, 0.7946, 0.6148], ["O", 0.8308, 0.518, 0.9547], ["Ta", 0.1572, 0.2456, 0.6719], ["O", 0.49, 0.4975, 0.4659], ["Ta", 0.6568, 0.5316, 0.7691], ["Ta", 0.0798, 0.7791, 0.9138], ["Ta", 0.6165, 0.7968, 0.8371], ["Ta", 0.2066, 0.0007, 0.6367], ["O", 0.5086, 0.2046, 0.9633], ["Ta", 0.4071, 0.8323, 0.9013], ["O", 0.6235, 0.4243, 0.9509], ["O", 0.1643, 0.6052, 0.4287], ["O", 0.0249, 0.6892, 0.9586], ["O", 0.6313, 0.6423, 0.5506], ["O", 0.3507, 0.5707, 0.5978], ["O", 0.2409, 0.7641, 0.9016], ["O", 0.9885, 0.4533, 0.4615], ["O", 0.2544, 0.1148, 0.9613], ["O", 0.1223, 0.6881, 0.5817], ["O", 0.7962, 0.2746, 0.4564], ["O", 0.8087, 0.5991, 0.7814], ["O", 0.9885, 0.1555, 0.9122], ["O", 0.8097, 0.2259, 0.7523], ["O", 0.1836, 0.3583, 0.6294], ["Mg", 0.9493, 0.0124, 0.9402], ["O", 0.0543, 0.5688, 0.8122], ["O", 0.662, 0.8907, 0.5761], ["O", 0.1264, 0.1386, 0.6248], ["O", 0.4614, 0.7514, 0.9464], ["O", 0.239, 0.9865, 0.502], ["O", 0.1678, 0.3277, 0.8432], ["O", 0.9968, 0.6675, 0.8806], ["O", 0.6284, 0.6406, 0.4306], ["O", 0.6799, 0.1915, 0.8209], ["O", 0.4603, 0.7164, 0.8579], ["O", 0.3575, 0.3724, 0.991], ["O", 0.9837, 0.902, 0.8883], ["Ta", 0.565, 0.285, 0.6204], ["O", 0.9609, 0.689, 0.4498], ["O", 0.3902, 0.3155, 0.9101], ["Ta", 0.5159, 0.9764, 0.5917], ["O", 0.2774, 0.7138, 0.7816], ["O", 0.601, 0.4448, 0.7228], ["Ta", 0.0233, 0.5536, 0.6973], ["O", 0.1173, 0.8586, 0.6545], ["O", 0.4731, 0.9763, 0.4568], ["O", 0.6411, 0.6346, 0.9829], ["O", 0.3015, 0.531, 0.8312], ["O", 0.1258, 0.1183, 0.4242], ["O", 0.2993, 0.2854, 0.6984], ["Ta", 0.3994, 0.6467, 0.8073], ["Mg", 0.621, 0.5886, 0.4874], ["O", 0.5866, 0.4023, 0.8685], ["O", 0.1557, 0.494, 0.969], ["O", 0.3105, 0.7935, 0.4538], ["O", 0.5935, 0.7873, 0.7121], ["Ta", 0.7649, 0.7572, 0.5734], ["O", 0.3752, 0.513, 0.6858], ["O", 0.167, 0.9321, 0.5825], ["Ta", 0.0328, 0.2436, 0.8712], ["Ta", 0.7319, 0.3368, 0.8497], ["Ta", 0.9659, 0.9479, 0.8315], ["O", 0.7618, 0.8275, 0.4494], ["O", 0.1458, 0.5912, 0.6533], ["O", 0.1168, 0.9215, 0.9484]]}, "definitions": "The barrier for holes is the channel's valence edge less the insulator's, and that for electrons is the insulator's conduction edge less the channel's. By our own rule, the glass's valence edge passes over one filled level for every 20 anions, which in oxides usually puts it 0.2 to 0.7 eV under the highest, and with nitrogen can put it further. Its conduction edge passes over up to as many empty levels that are spread over fewer than ten atoms.", "run_times": ["r²SCAN and HSE06 on the channel's crystal in our DFT code (8 atoms): 227 s on 16 vCPUs (AMD EPYC).", "melt, quench and vibrations of the glass with PET-MAD, 6 runs (96 atoms): 1,979 to 2,067 s each on 4 vCPUs (AMD EPYC).", "r²SCAN relaxation of the glass in our DFT code, 6 runs (96 atoms): 147 to 316 s each on 16 vCPUs (AMD EPYC).", "levels of the glass in our DFT code, once with HSE06 and twice with dielectric-dependent PBE0, 6 runs (96 atoms): 260 to 437 s each on 16 vCPUs (AMD EPYC, Intel Xeon).", "melt and quench of the insulator on the channel with PET-MAD, 10 runs (232 atoms): 490 to 1,484 s each on 16 vCPUs (AMD EPYC, Intel Xeon).", "r²SCAN relaxation of the stack in our DFT code, 10 runs (232 atoms): 252 to 480 s each on 16 vCPUs (AMD EPYC, Intel Xeon)."]}